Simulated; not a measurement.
{"formula": "CuSbF5", "space_group": "C2/c", "property": "refractive index and optical absorption", "method": {"name": "r²SCAN+rVV10 by independent particles, moved to HSE06's gap, without excitons, local fields, phonons or spin–orbit coupling", "program": "dft", "known_error": "We have no test on magnets, and in our tests on 54 other crystals with direct gaps over 1.2 eV, it missed the refractive index measured below the gap by 3% on average."}, "notes": ["The onsets share the error of HSE06's gap. In our tests on 44 magnetic insulators of 3d metals, HSE06 missed the measured gap, mostly an edge of absorption, by 0.7 eV on average, and was usually too wide.", "Coordinates of k are in the reciprocal axes of the conventional cell.", "The remaining notes are on the crystal's structure and ground state.", "Without a U, the gap in r²SCAN+rVV10 of a compound with moments on an open d shell can be several times too narrow.", "r²SCAN+rVV10 can choose the wrong magnetic order, or give one to a crystal that really has none."], "caution": "Some of these results are doubtful; see the notes after them.", "structure": {"cell": {"a": 7.799, "b": 7.094, "c": 7.483, "beta": 107.61}, "sites": [["Cu", "4a", 0, 0, 0], ["Sb", "4e", 0, 0.4872, 0.25], ["F", "4e", 0, 0.0489, 0.25], ["F", "8f", -0.0669, 0.3193, 0.9042], ["F", "8f", 0.2469, -0.0634, 0.5684]], "relaxed_in": "r²SCAN+rVV10", "starting_structure": "a calculated one from the Alexandria database"}, "values": {"refractive_index_at_long_wavelengths": 1.62, "electronic_permittivity": 2.62, "refractive_index_at_589_nm": 1.64, "refractive_index_at_589_nm_by_polarisation": {"along b": 1.56, "at 3° from a": 1.64, "nearly perpendicular to the ab plane": 1.71}, "birefringence_at_long_wavelengths": 0.135, "birefringence_at_589_nm": 0.152, "abbe_number": 41, "onset_of_direct_absorption_at_1_per_μm_eV": 4.61, "onset_above_band_gap_eV": 0.09, "onset_of_direct_absorption_at_10_per_μm_eV": 5.05, "direct_absorption_at_589_nm_per_μm": 0, "efficiency_of_an_ideal_solar_cell_0.5_μm_thick_by_direct_absorption_percent": 0.0}, "ground_state": {"method": "r²SCAN+rVV10", "program": "dft", "energy_above_hull_meV_per_atom": 44, "magnetic_order": "antiferromagnetic"}, "notes_on_the_results": {"notes": ["Every transition is moved up by 2.73 eV, which makes the least direct gap 4.61 eV, as in HSE06. The band gap in HSE06 is 4.52 eV, and without phonons nothing is absorbed between the two.", "The transition across r²SCAN+rVV10's least direct gap, at a point near k = (0.84, 0.07, 0.22), is forbidden or nearly so: its Kane energy 2|p|²/m is under 0.01 eV. No transition at that point up to 3.0 eV higher has a mean Kane energy of 1 eV.", "The polarisations' onsets lie close together: their spread, from where one reaches 1 per μm to where all do, is 0.02 eV.", "Up to 12 eV, the mean ε₂, smoothed by 0.1 eV, has peaks of 1.6 at 5.5 eV, 2.9 at 9.3 eV and 2.5 at 10.4 eV.", "The shift exceeds the gap that it corrects, so the strength of the absorption near the edge is uncertain. Where that absorption is strong, the index is uncertain too, even at long wavelengths. In a magnet one shift for all transitions is crude, and those within an ion's own shell, which colour many such crystals, are missing. Local fields, which are strong in a molecule or a molecular ion, would lower the index most along its bonds, and can halve the birefringence. If p, d or f levels of Sb form a band edge, spin–orbit coupling mixes them, which can brighten a weak or forbidden transition, though not one that parity forbids.", "The remaining notes are on the crystal's structure and ground state.", "The crystal's relaxation moved far from the starting structure."]}, "run_times": {"this_property": ["HSE06 single point with band energies (14 atoms, 45 k-points, bands at 7 k-points, spin-polarised): 50 s on 16 vCPUs (AMD EPYC).", "r²SCAN+rVV10 single point with independent-particle optics (14 atoms, 192 k-points, 112 bands, k·p interpolation between the k-points, spin-polarised): 74 s on 16 vCPUs (AMD EPYC).", "r²SCAN+rVV10 single point with independent-particle optics (14 atoms, 192 k-points, 1 k-point for the optics, 21 empty bands, spin-polarised): 60 s on 16 vCPUs (AMD EPYC).", "Together these used 49 vCPU-minutes."]}}